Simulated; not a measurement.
{"formula": "Rb2Se3", "space_group": "Cmc2_1", "property": "refractive index and optical absorption", "method": {"name": "r²SCAN+rVV10 by independent particles, moved to HSE06's gap, without excitons, local fields, phonons or spin–orbit coupling", "program": "dft", "known_error": "In our tests on 54 crystals with direct gaps over 1.2 eV, it missed the refractive index measured below the gap by 3% on average, while Abbe numbers were about a quarter too high, and absorption near the edge was often only half the measured."}, "notes": ["Local fields, which are strong in a molecule or a molecular ion, would lower the index most along its bonds, and can halve the birefringence.", "The onsets share the error of HSE06's gap. In our tests on 150 semiconductors to which it gave 1 to 4 eV, HSE06 missed the measured gap by 0.3 eV on average, and was up to about 1 eV too narrow in ionic ones.", "Coordinates of k are in the reciprocal axes of the conventional cell."], "caution": "The crystal's structure or ground state is in some doubt; see the notes after the results.", "values": {"refractive_index_at_long_wavelengths": 2.28, "electronic_permittivity": 5.18, "refractive_index_at_589_nm": 2.65, "refractive_index_at_589_nm_by_polarisation": {"along a": 3.31, "along b": 2.11, "along c": 2.4}, "birefringence_at_long_wavelengths": 0.645, "birefringence_at_589_nm": 1.201, "abbe_number": null, "onset_of_direct_absorption_at_1_per_μm_eV": 1.7, "onset_above_band_gap_eV": 0.13, "onset_of_direct_absorption_at_10_per_μm_eV": 2.13, "direct_absorption_at_589_nm_per_μm": 9.7, "efficiency_of_an_ideal_solar_cell_0.5_μm_thick_by_direct_absorption_percent": 26.0}, "structure": {"cell": {"a": 7.766, "b": 10.853, "c": 7.838}, "sites": [["Rb", "4a", 0, 0.0802, 0], ["Rb", "4a", 0, 0.402, 0.2209], ["Se", "4a", 0, 0.2893, 0.6699], ["Se", "8b", 0.2411, 0.3377, 0.8473]], "relaxed_in": "r²SCAN+rVV10", "starting_structure": "a measured one from the Crystallography Open Database"}, "ground_state": {"method": "r²SCAN+rVV10", "program": "dft", "energy_above_hull_meV_per_atom": 0, "magnetic_order": "none"}, "notes_on_the_results": {"notes": ["Every transition is moved up by 0.59 eV, which makes the least direct gap 1.66 eV, as in HSE06. The band gap in HSE06 is 1.57 eV, and without phonons nothing is absorbed between the two.", "The transition across r²SCAN+rVV10's least direct gap, at the zone-boundary point k = (0, 1, 0), is weak: its Kane energy 2|p|²/m is 0.23 eV, as a mean over polarisations (0.00 along a, 0.00 along b and 0.68 along c). The first transition at that point whose mean Kane energy is 1 eV or more lies 2.39 eV higher.", "Some polarisation reaches 1 per μm at 1.66 eV, and at 2.03 eV all of them do, a spread of 0.37 eV. By axis, it is first reached at 1.78 eV along a, 2.03 eV along b and 1.66 eV along c.", "Up to 9 eV, the mean ε₂, smoothed, has peaks of 4.2 at 3.8 eV, 5.4 at 6.4 eV and 5.6 at 7.2 eV.", "Light of 589 nm lies above the direct gap, so the index there is the real part of a complex one, which we haven't tested and which can change fast with the wavelength. The mean index doesn't rise from 656 nm to 486, where it is 2.66 and 2.44, so it has no Abbe number.", "Sunlight (AM1.5G) offers 26.7 mA/cm² above the band gap of 1.57 eV, of which a film 500 nm thick on a mirror, with no reflection at its front, absorbs 22.4 by direct transitions. With only the radiative loss of a perfect absorber with that gap, a film's efficiency would be 26.0%.", "The remaining notes are on the crystal's structure and ground state.", "At its size, the gap in r²SCAN+rVV10 is typically 20 to 40% too narrow, by our tests, and can be under half the real one."]}, "run_times": {"this_property": ["HSE06 single point with band energies (10 atoms, 48 k-points, bands at 4 k-points): 58 s on 16 vCPUs (AMD EPYC).", "r²SCAN+rVV10 single point with independent-particle optics, 2 runs (10 atoms, 128 k-points): 69 s (1 k-point for the optics, 17 empty bands) and 12 min (58 empty bands) on 4 vCPUs (AMD EPYC).", "Together these used 68 vCPU-minutes."]}}